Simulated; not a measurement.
{"formula": "K2FeC4O4", "space_group": "Fddd", "property": "lattice thermal conductivity", "of": {"temperature_K": 300}, "method": {"name": "the phonons' Boltzmann equation by relaxation times, with three-phonon and isotope scattering, and wave-like tunnelling between branches, on forces from r²SCAN", "program": "The DFT code and phono3py 4.13, with our own scripts for the force constants", "known_error": "In our tests near 300 K, some in PBEsol, crystals that were too anharmonic for this method or had imaginary modes came out at 0.3 to 4 times the measured value."}, "notes": ["Wavevectors q are in the reciprocal axes of the conventional cell.", "The remaining notes are on the crystal's structure and ground state.", "The gap in r²SCAN is typically 20 to 30% too narrow, by our tests."], "caution": "Some of these results are doubtful; see the notes after them.", "values": {"conductivity_W_per_m_K": null}, "structure": {"origin_choice": 2, "cell": {"a": 5.538, "b": 11.521, "c": 22.958}, "sites": [["K", "16g", 0.125, 0.125, 0.4483], ["Fe", "8a", 0.125, 0.125, 0.125], ["C", "32h", 0.0739, 0.3009, 0.3305], ["O", "32h", 0.0327, 0.2552, 0.9501]], "relaxed_in": "r²SCAN", "starting_structure": "a measured one from the Crystallography Open Database"}, "ground_state": {"method": "r²SCAN", "program": "dft", "energy_above_hull_meV_per_atom": 330, "magnetic_order": "none"}, "notes_on_the_results": {"notes": ["The conductivity isn't settled, since the fitted force constants give imaginary phonons, among them one of 2i cm⁻¹ at q = (0, 0, 1/3) (in the Brillouin zone of Fddd), moving the atoms mostly along b, with 32% of its kinetic energy on K, 27% on O, 22% on Fe and 19% on C, which may be the fit's error or a real instability.", "With the imaginary modes simply left out, phono3py gives 0.78 W/(m K) at 300 K, as a mean over directions, with principal values from 0.57 to 0.98. That is by relaxation times and tunnelling, and without four-phonon scattering. It may be far off, and counts as no value. In our test in DFT, five real crystals with modes of up to 110i cm⁻¹ came out at 0.3 to 1.9 times their measured conductivities.", "A separate calculation of its harmonic spectrum, by frozen waves, found no imaginary mode at its own wavevectors."]}, "run_times": {"this_property": ["Drawing of randomly displaced supercells: 2 s on 4 vCPUs (AMD EPYC).", "r²SCAN single point, 62 runs: from 5 s (66 atoms, 4 k-points) to 33 s (110 atoms, 6 k-points) on 16 vCPUs, summing to 14 min.", "r²SCAN single point, 6 runs (66 atoms): from 22 s (2 k-points) to 29 s (3 k-points) on 4 vCPUs (Intel Xeon), summing to 2.5 min.", "r²SCAN DFPT permittivity and Born charges with their ground state (22 atoms, 32 k-points, further k-points of its own for the field's response): 13 s on 16 vCPUs (Intel Xeon).", "phono3py, harmonic phonons, after a fit of force constants to given forces (22 atoms, 324 q-points): 70 s on 16 vCPUs (AMD EPYC).", "phono3py, phonon Boltzmann transport by relaxation times with three-phonon scattering, after a fit of force constants to given forces (22 atoms, 324 q-points): 3.1 min on 16 vCPUs (AMD EPYC).", "Together these used 5.2 vCPU-hours."]}}